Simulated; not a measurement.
{"material": "amorphous In₆₄Ga₃₆ oxide", "nominal_atomic_percent": {"Ga": 14.4, "In": 25.6, "O": 60.0}, "how_its_cells_were_made": "The learned potential PET-MAD-S 1.6 cooled 6 melts of about 100 atoms (starting temperature 3200 to 3600 K) at 71 to 240 K/ps, with its pressure corrected to DFT's, to 45% of their starting temperature, and then to 300 K in a few ps. VASP, in r²SCAN+rVV10 without spin, then relaxed each glass's atoms and volume at 0 K. Springs kept the hot anions from pairing. So fast a quench leaves more disorder than a real glass has, and the composition may really crystallise or unmix.", "cell": "Number 5 of 6. One cell's values scatter about the glass's.", "atoms_in_the_cell": {"Ga": 14, "In": 26, "O": 60}, "structure": {"method": "A learned potential's quench, last relaxed in r²SCAN+rVV10 by our DFT code.", "cubic_cell_side_angstrom": 10.778, "positions_angstrom": {"Ga": [[8.85, 5.72, 5.82], [5.86, 3.24, 0.96], [2.3, 9.47, 5.02], [8.26, 6.63, 0.82], [2.9, 6.29, 9.31], [2.92, 2.98, 10.47], [4.91, 9.04, 3.81], [10.69, 4.28, 0.75], [4.58, 3.42, 8.09], [6.68, 3.78, 5.99], [5.83, 5.96, 10.15], [10.63, 6.72, 3.12], [4.45, 0.16, 9.83], [10.18, 9.7, 4.94]], "In": [[6.9, 0.72, 8.6], [1.62, 1.19, 7.46], [9.92, 9.69, 1.92], [0.62, 4.19, 5.32], [0.62, 7.29, 7.24], [1.3, 0.34, 10.71], [4.47, 8.27, 7.58], [8.53, 1.66, 0.83], [9.89, 10.4, 8.59], [9.19, 1.7, 6.18], [6.8, 9.38, 1.12], [3.12, 6.57, 4.55], [8.43, 3.82, 3.39], [7.31, 8.78, 5.61], [4.59, 0.84, 6.26], [6.07, 6.2, 2.89], [0.65, 4.06, 8.54], [0.28, 7.46, 10.54], [6.78, 0.81, 3.76], [3.65, 3.54, 5.01], [3.71, 0.95, 2.44], [2.85, 8.57, 1.53], [7.96, 3.88, 8.99], [8.08, 7.68, 8.35], [3.11, 5.32, 1.76], [0.54, 1.89, 3.14]], "O": [[10.51, 0.07, 6.53], [3.36, 10.29, 0.35], [1.89, 3.24, 3.91], [10.52, 5.45, 6.84], [4.64, 7.07, 9.38], [8.17, 4.31, 6.97], [1.75, 4.1, 0.81], [2.57, 7.54, 7.9], [4.2, 1.95, 9.48], [7.8, 6.13, 9.78], [1.81, 1.31, 1.65], [4.62, 1.77, 4.22], [1.21, 10.4, 8.79], [6.0, 2.1, 7.34], [2.64, 0.13, 5.98], [8.9, 7.5, 6.32], [0.83, 8.48, 5.46], [4.28, 5.06, 3.54], [1.68, 6.61, 3.0], [6.53, 8.03, 3.82], [8.43, 10.43, 4.99], [7.0, 2.55, 2.32], [9.75, 8.26, 3.47], [0.91, 9.08, 0.91], [5.03, 4.36, 6.38], [8.75, 1.67, 8.27], [4.22, 7.53, 2.73], [8.9, 8.35, 0.56], [9.91, 0.3, 0.02], [3.02, 9.82, 3.34], [7.12, 2.59, 10.46], [0.97, 6.0, 9.2], [3.16, 4.4, 9.12], [1.45, 2.25, 9.55], [9.84, 3.99, 9.94], [10.26, 6.08, 1.25], [5.73, 10.22, 5.17], [0.16, 10.67, 3.54], [7.3, 5.13, 4.7], [2.53, 6.86, 0.34], [3.29, 2.47, 6.93], [5.92, 4.43, 9.03], [4.74, 10.31, 8.09], [7.45, 2.36, 5.04], [7.77, 5.29, 1.98], [9.95, 5.39, 4.2], [6.36, 7.67, 7.12], [2.37, 5.21, 5.84], [9.89, 3.0, 1.84], [5.45, 10.37, 2.47], [9.95, 2.73, 4.51], [5.2, 5.02, 0.91], [7.96, 9.76, 8.12], [6.44, 7.36, 0.93], [3.82, 8.32, 5.4], [6.22, 10.69, 10.4], [8.1, 0.0, 2.11], [0.36, 2.79, 6.94], [10.16, 8.18, 8.75], [4.13, 2.64, 1.22]]}}, "density": {"method": "The volume that VASP's r²SCAN+rVV10 gave after the learned potential's quench.", "known_error": "It was 4% from the measured density (root mean square) in 45 oxide glasses and dense films.", "g_per_cm3": 6.53}, "thermal_conductivity": {"method": "Calculated by the harmonic theory of Allen and Feldman, in r²SCAN+rVV10 without spin, by our plane-wave PAW DFT code. That relaxed the cell's atoms again at its volume, to 0.003 eV/Å, and found its force constants by perturbation theory, at 500 eV and Γ. They were interpolated to 4×4×4 wavevectors, with the long-ranged forces of the Born charges. A mode's diffusivity sums its couplings to the others by the heat flux, and we gave that sum's delta function a Gaussian's standard deviation of 1 meV, which is four spacings of the lower half of the modes. The modes have Bose–Einstein statistics, and the structure is frozen at every temperature. Anharmonicity, the long free paths of sound waves, any electrons' heat and a film's interfaces are left out.", "known_error": "It usually reads low, and it failed its check on films. For about 55 bulk oxide glasses at room temperature, it gave a median 0.8 of the measured value, and 0.65 to 1.1 for eight in ten. About a quarter of those were measured as diffusivities, which we multiplied by our own heat capacities. For 19 oxide and nitride films the median was 0.8 too, but that range was 0.5 to 1.6, and it predicted the changes between one laboratory's films no better than assuming none. In–Zn and In–Ga–Zn oxides read 0.45 to 0.75, and no oxide of Hf or Zr could be checked. Other temperatures are nearly unchecked, and the cold values can be much lower still, as Si₃N₄'s was at 100 K.", "at_300_k_w_per_m_k": 0.805, "along_x_y_and_z_at_300_k_w_per_m_k": [0.878, 0.773, 0.765], "by_temperature_w_per_m_k": {"100 K": 0.446, "150 K": 0.589, "200 K": 0.688, "250 K": 0.757, "300 K": 0.805, "400 K": 0.863, "500 K": 0.894, "600 K": 0.913}}, "dielectric_response": {"method": "Perturbation theory in r²SCAN+rVV10 by our DFT code, on a shifted 2×2×2 mesh, with the ions' part from the harmonic modes at Γ. One soft mode can dominate that part in a cell.", "known_error": "These weren't themselves checked against measurements. In 356 oxide cells both constants were a median 2% above those of a method in VASP, whose static constant erred by about 25% against measured oxides. That one was 1.6 to 1.8 times too high for five of nine films with much La or Zr, and only 0.4 to 0.6 of the four highest measured constants, those of Nb₂O₅, SrTa₂O₆, LaLuO₃ and a bismuth borate.", "electronic_dielectric_constant": 4.27, "static_dielectric_constant": 16.1, "mean_born_charges_e": {"Ga": 3.01, "In": 3.27, "O": -2.12}}, "notes_on_the_results": {"remarks": ["1 of the 6 melts showed Bragg peaks at first, and ended amorphous only when cooled again, faster."]}, "run_times": ["r²SCAN+rVV10 relaxation, perturbation theory with a field and Allen–Feldman sums in our DFT code (100 atoms): 565 s on 16 vCPUs (AMD EPYC)."]}